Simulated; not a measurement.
{"formula": "Zn3(BO3)2", "space_group": "P-1", "property": "refractive index and optical absorption", "method": {"name": "r²SCAN by independent particles, moved to HSE06's gap, without excitons, local fields, phonons or spin–orbit coupling", "program": "dft", "known_error": "In our tests on 54 crystals with direct gaps over 1.2 eV, it missed the refractive index measured below the gap by 3% on average, while Abbe numbers were about a quarter too high, and absorption near the edge was often only half the measured."}, "notes": ["The remaining notes are on the crystal's structure and ground state.", "The gap in r²SCAN is typically 20 to 30% too narrow, by our tests."], "values": {"refractive_index_at_long_wavelengths": 1.68, "electronic_permittivity": 2.82, "refractive_index_at_589_nm": 1.7, "refractive_index_at_589_nm_by_polarisation": {"at 40° from a": 1.65, "at 43° from c": 1.72, "at 52° from c": 1.72}, "birefringence_at_long_wavelengths": 0.076, "birefringence_at_589_nm": 0.079, "abbe_number": 58, "onset_of_direct_absorption_at_1_per_μm_eV": 5.43, "onset_above_band_gap_eV": 0.58, "onset_of_direct_absorption_at_10_per_μm_eV": 6.66, "direct_absorption_at_589_nm_per_μm": 0, "efficiency_of_an_ideal_solar_cell_0.5_μm_thick_by_direct_absorption_percent": 0.0}, "measured": ["Measured on Zn3(BO3)2 (phase not stated): refractive index 1.72 (at 589 nm, greatest principal value).", "Measured on Zn3(BO3)2 (phase not stated): refractive index 1.669 (at 589 nm, least principal value)."], "structure": {"cell": {"a": 6.292, "b": 8.234, "c": 10.016, "alpha": 90.16, "beta": 90.25, "gamma": 73.27}, "sites": [["Zn", "2i", 0.0151, 0.2885, 0.4186], ["Zn", "2i", 0.1083, 0.0665, 0.1566], ["Zn", "2i", 0.2227, 0.1054, 0.6767], ["Zn", "2i", 0.2498, 0.4006, 0.076], ["Zn", "2i", 0.4389, 0.7171, 0.1782], ["Zn", "2i", 0.4806, 0.7221, 0.6605], ["B", "2i", 0.1572, 0.577, 0.326], ["B", "2i", 0.1829, 0.5867, 0.8247], ["B", "2i", 0.3391, 0.9006, 0.9164], ["B", "2i", 0.3354, 0.9324, 0.4131], ["O", "2i", 0.0031, 0.3081, 0.1156], ["O", "2i", 0.0257, 0.7162, 0.3915], ["O", "2i", 0.1691, 0.0088, 0.8442], ["O", "2i", 0.1813, 0.0631, 0.3497], ["O", "2i", 0.2199, 0.5932, 0.1966], ["O", "2i", 0.2288, 0.4225, 0.3894], ["O", "2i", 0.2401, 0.6161, 0.6965], ["O", "2i", 0.3053, 0.4478, 0.8945], ["O", "2i", 0.3296, 0.9042, 0.0535], ["O", "2i", 0.3273, 0.9138, 0.5495], ["O", "2i", 0.4903, 0.2136, 0.1488], ["O", "2i", 0.498, 0.1787, 0.6597]], "relaxed_in": "r²SCAN", "starting_structure": "a calculated one from the Materials Project"}, "ground_state": {"method": "r²SCAN", "program": "dft", "energy_above_hull_meV_per_atom": 25, "magnetic_order": "none"}, "notes_on_the_results": {"notes": ["Every transition is moved up by 1.38 eV, which makes the least direct gap 4.95 eV, as in HSE06. The band gap in HSE06 is 4.85 eV, and without phonons nothing is absorbed between the two.", "The transition across r²SCAN's least direct gap, at Γ, is forbidden or nearly so: its Kane energy 2|p|²/m is under 0.01 eV. The first transition at that point whose mean Kane energy is 1 eV or more lies 0.59 eV higher.", "Direct absorption that is under 1 per μm, but can still matter in a thick piece, begins at the least direct gap of 4.95 eV.", "Some polarisation reaches 1 per μm at 5.37 eV, and at 5.96 eV all of them do, a spread of 0.58 eV. The first polarisation lies at 13° from c and the last at 37° from a, 90° apart.", "Up to 12 eV, the mean ε₂, smoothed, has a peak of 3.1 at 10.4 eV.", "The onsets share the error of HSE06's gap. In our tests on crystals other than halides to which it gave 4 to 6 eV, HSE06 missed 14 measured band gaps by 0.4 eV on average, nearly always too narrow, and 28 edges of absorption by as much, either way."]}, "run_times": {"this_property": ["HSE06 single point with band energies (44 atoms, 12 k-points, bands at 8 k-points): 44 s on 16 vCPUs (AMD EPYC).", "r²SCAN single point with independent-particle optics, 2 runs (44 atoms, 48 k-points): 38 s (1 k-point for the optics, 70 empty bands) and 18 min (115 empty bands) on 16 vCPUs (AMD EPYC).", "Together these used 5.1 vCPU-hours."]}}